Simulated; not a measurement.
{"material": "I4₁md NbAs(101) on I4/mmm SrGa₄(101)", "family": "joints between two conductors", "design": {"substrate": "SrGa4", "film": "NbAs", "fit": 1}, "method": "One abrupt interface between two stoichiometric slabs in vacuum, at 0 K, with the film strained to the substrate. Indices are on the axes of each space group's standard setting. Each crystal was relaxed beforehand in r²SCAN+rVV10 in VASP. The learned potential PET-MAD ranked its faces and endings, and with D3 chose the arrangement, and but for magnetic metals and some other magnets set the film's thinning and inner displacements and each slab's far face, which DFT holds as they are. r²SCAN+rVV10 in our DFT code (PAW, 480 eV, dipole correction) relaxed up to 6 Å on each side of the interface, and the same atoms of each slab alone, for up to three pairs of endings. The values are those of the pair with the highest work of separation less the cost of its two cuts, which is the potential's less what the bare slabs gain in DFT.", "check_against_measurements": {"summary": "The works were compared with published values for 30 pairs. The 6 pairs of solid elements, whose values rest on estimated surface energies, were 0.27 J/m² off (root mean square), but the 24 of a metal on a carbide, nitride or boride, mostly measured as liquid drops and then raised by 28% (the median by which the solid metals' calculated surface energies exceed their liquids' measured surface tensions), were 1.3 J/m² too high on average, and their differences hardly beat predicting none (1.15 against 1.26 J/m²). The work functions of 41 faces, nearly all of elements, were 0.31 eV off, and 0.11 eV too low on average. Works between other compounds, and the distance, are unchecked. About a fifth of the library was added after this comparison: most of its magnets, ordered alloys and semimetals, every crystal of over 24 atoms, and those with Pr, Nd or a noble gas.", "properties": {"work of separation": {"bar": "missed, with an error in a change of 1.18 J/m², against a bar of 0.45 and 1.44 for predicting no change", "least_change_taken_as_resolved": "1.45 J/m²"}, "contact potential": {"bar": "missed, with an error in a change of 0.41 eV, against a bar of 0.30 and 0.82 for predicting no change", "least_change_taken_as_resolved": "0.45 eV"}}}, "warnings": ["Nothing tests how far the two crystals would react in time, or whether this interface could be grown. Other faces, endings or oxygen contents can give very different values."], "caution": "Some of these results are doubtful; see the notes after them.", "substrate": {"formula": "SrGa4", "space_group": "I4/mmm", "lattice_lengths_A": [4.405, 4.405, 10.643], "face": "(101)", "cells_in_the_ending": 1, "outer_planes_before_relaxing": "Ga, Ga at 0.5 Å, Sr at 1.6 Å, Ga at 2.6 Å", "on_the_relaxed_bare_face": "each element's outermost atom lies at a depth of 0.0 Å for Ga and 1.3 Å for Sr", "bare_work_function_eV": 4.13}, "film": {"formula": "NbAs", "space_group": "I4_1md", "lattice_lengths_A": [3.454, 3.454, 11.718], "face": "(101)", "cells_in_the_ending": 1, "outer_planes_before_relaxing": "As, Nb at 0.6 Å, Nb at 1.4 Å, As at 2.5 Å", "on_the_relaxed_bare_face": "each element's outermost atom lies at a depth of 0.0 Å for As and 0.6 Å for Nb", "note": "The lattice lengths are the unstrained crystal's, and the bare levels the strained film's.", "bare_work_function_eV": 4.5}, "fit": "6 cells of NbAs(101) on 5 of SrGa₄(101), with [11-1] along [11-1], in 126.9 Å² and 171 atoms; the film is strained by +4.1% and −3.8% in the plane and −0.1% along its normal", "values": {"work_of_separation_J_per_m2": 2.1, "shortest_distance_across_A": 2.41, "contact_potential_eV": 0.37}, "standard_errors": {"work_of_separation_J_per_m2": 0.06, "contact_potential_eV": 0.2, "shortest_distance_across_A": 0.04}, "definitions": {"work_of_separation_J_per_m2": "The energy to part the interface into two relaxed slabs, with the film still strained.", "shortest_distance_across_A": "The shortest distance between an atom of the substrate and one of the film.", "contact_potential_eV": "The film's work function less the substrate's, on the bare faces that join.", "standard_errors": "Rough allowances for tied endings, a field in a slab, charge in r²SCAN's bands or a semimetal's gap on the k-mesh. They aren't statistical, and leave out the method's own error."}, "search": ["the learned potential PET-MAD, with D3's dispersion, relaxed 96 placings of 6 pairs of endings, and has a work of separation of 2.30 J/m² for this one", "SrGa₄ ends, before relaxing and in one cell of its face, in Ga, Ga at 0.5 Å, Sr at 1.6 Å, Ga at 2.6 Å", "NbAs ends, before relaxing and in one cell of its face, in As, Nb at 0.6 Å, Nb at 1.4 Å, As at 2.5 Å"], "other_endings": ["in the same DFT with SrGa₄ ending in Ga, Ga at 0.5 Å, Ga at 1.5 Å, Ga at 2.0 Å, which ranks 0.03 J/m² behind: contact potential −0.03 eV and work of separation 1.99 J/m², with a bare work function of 4.53 eV for SrGa₄ and As–Ga nearest across (its joined cell's furthest atom, of Ga, moved 2.41 Å; less sure, for a rearranged joined cell)", "in the same DFT with SrGa₄ ending in Sr, Ga at 1.0 Å, Ga at 1.6 Å, Ga at 2.5 Å, which ranks 0.80 J/m² behind: contact potential +2.17 eV and work of separation 1.22 J/m², with a bare work function of 2.33 eV for SrGa₄ and As–Ga nearest across (its joined cell's furthest atom, of Ga, moved 3.02 Å; less sure, for a rearranged joined cell)", "another pair of endings ties with the first, in this ranking or in the potential's alone, so its values could have come first"], "bonding": "shortest distance across 2.41 Å (As–Ga, the film's atom first); contacts within 1.17 times their covalent radii and 0.7 Å of both atoms' shortest: As–Ga 5.5 per nm² at 2.41–2.79 Å, Nb–Ga 15.8 per nm² at 2.62–3.15 Å, As–Sr 3.2 per nm² at 3.01–3.39 Å", "structure": {"cell_A": [[-2.203, 5.759, 0.0], [-19.823, -5.759, 0.0], [0.0, 0.0, 38.4]], "symbols": "Ga Ga Sr Ga Ga Ga Ga Sr Ga Ga Ga Ga Sr Ga Ga Ga Ga Sr Ga Ga Ga Ga Sr Ga Ga Ga Ga Sr Ga Ga Ga Ga Sr Ga Ga Ga Ga Sr Ga Ga Ga Ga Sr Ga Ga Ga Ga Sr Ga Ga Ga Ga Sr Ga Ga Ga Ga Sr Ga Ga Ga Ga Sr Ga Ga Ga Ga Sr Ga Ga Ga Ga Sr Ga Ga As Nb Nb As As Nb Nb As As Nb Nb As As Nb Nb As As Nb Nb As As Nb Nb As As Nb Nb As As Nb Nb As As Nb Nb As As Nb Nb As As Nb Nb As As Nb Nb As As Nb Nb As As Nb Nb As As Nb Nb As As Nb Nb As As Nb Nb As As Nb Nb As As Nb Nb As As Nb Nb As As Nb Nb As As Nb Nb As As Nb Nb As As Nb Nb As", "substrate_atoms": 75, "positions_from_the_learned_potential_A": [[-13.21, 0.03, 6.78], [-11.0, -1.09, 7.01], [-13.21, -3.45, 8.08], [-13.22, -0.07, 9.35], [-11.02, -1.41, 9.7], [-13.21, 2.07, 10.77], [-15.42, 0.73, 11.26], [-13.22, -1.68, 12.31], [-13.27, 1.69, 13.35], [-15.46, 0.34, 13.85], [-11.04, -1.84, 14.69], [-13.29, -3.16, 15.21], [-17.88, 0.33, 16.32], [-11.1, -2.29, 17.09], [-15.3, 1.82, 17.58], [-8.8, 0.03, 6.78], [-6.6, -1.09, 7.01], [-11.0, 2.31, 8.08], [-8.82, -0.07, 9.35], [-6.61, -1.41, 9.7], [-8.8, 2.07, 10.77], [-11.01, 0.73, 11.26], [-8.81, -1.68, 12.31], [-8.76, 1.73, 13.36], [-11.01, 0.47, 13.8], [-6.69, -1.86, 15.27], [-11.08, 2.61, 15.4], [-13.03, 0.11, 16.42], [-6.69, -1.38, 18.02], [-11.13, 2.7, 18.02], [-4.4, 0.03, 6.78], [-4.39, 4.67, 7.01], [-6.6, 2.31, 8.08], [-4.41, -0.07, 9.35], [-4.41, 4.35, 9.7], [-4.4, 2.07, 10.77], [-6.61, 0.73, 11.26], [-6.61, 4.07, 12.31], [-4.39, 1.53, 13.33], [-6.62, 0.24, 13.83], [-4.31, 3.66, 14.77], [-6.68, 2.51, 15.04], [-9.01, 0.3, 16.38], [-3.85, 3.07, 17.19], [-6.29, 1.81, 17.32], [-19.81, -5.73, 6.78], [-19.81, -1.09, 7.01], [-2.19, 2.31, 8.08], [-2.21, 5.69, 9.35], [-19.83, -1.41, 9.7], [-19.82, -3.69, 10.77], [-2.2, 0.73, 11.26], [-2.2, 4.07, 12.31], [-19.84, -4.07, 13.32], [-2.15, 0.21, 13.78], [-19.85, -1.98, 14.9], [-2.12, 2.23, 15.35], [-4.14, -0.42, 16.46], [-20.4, -2.5, 17.63], [-2.08, 1.21, 18.01], [-17.61, 0.03, 6.78], [-15.41, -1.09, 7.01], [-17.61, -3.45, 8.08], [-17.63, -0.07, 9.35], [-15.43, -1.41, 9.7], [-15.41, -3.69, 10.77], [-17.62, -5.03, 11.26], [-17.62, -1.68, 12.31], [-15.42, -4.01, 13.37], [-19.84, 0.43, 13.85], [-15.48, -1.78, 15.3], [-17.68, -3.06, 15.52], [-19.68, -5.72, 16.2], [-15.64, -0.87, 17.97], [-17.92, -2.38, 18.07], [-9.29, 0.57, 31.62], [-7.14, 0.45, 30.27], [-7.34, 3.39, 29.47], [-4.76, 0.12, 29.03], [-8.06, 1.34, 28.11], [-6.5, -0.47, 27.06], [-6.82, 2.65, 26.23], [-4.23, -0.63, 25.66], [-7.47, 0.57, 24.84], [-5.94, -1.24, 23.74], [-6.25, 1.89, 22.93], [-8.8, 2.44, 22.36], [-6.95, -0.22, 21.57], [-7.59, 3.78, 20.43], [-5.66, 0.97, 19.72], [-8.18, 1.63, 19.1], [-12.23, -1.35, 31.62], [-10.08, -1.47, 30.27], [-10.28, 1.47, 29.47], [-7.69, -1.8, 29.03], [-11.0, -0.58, 28.11], [-9.44, -2.39, 27.06], [-9.76, 0.73, 26.23], [-9.37, 3.21, 25.66], [-10.41, -1.35, 24.84], [-11.08, 2.58, 23.76], [-9.19, -0.04, 22.94], [-11.72, 0.5, 22.36], [-9.85, -2.17, 21.58], [-10.5, 1.81, 20.45], [-8.68, -0.86, 19.73], [-11.16, -0.28, 18.99], [-15.17, -3.27, 31.62], [-13.02, -3.39, 30.27], [-13.22, -0.45, 29.47], [-12.83, 2.04, 29.03], [-13.93, -2.5, 28.11], [-14.58, 1.45, 27.06], [-12.69, -1.19, 26.23], [-12.3, 1.29, 25.66], [-13.35, -3.27, 24.84], [-14.01, 0.67, 23.75], [-12.12, -1.97, 22.94], [-14.65, -1.41, 22.35], [-14.94, 1.69, 21.57], [-13.38, -0.07, 20.43], [-11.45, -2.85, 19.66], [-14.03, -2.24, 19.21], [-18.1, -5.19, 31.62], [-18.16, 0.45, 30.27], [-16.15, -2.37, 29.47], [-15.77, 0.12, 29.03], [-16.87, -4.42, 28.11], [-17.51, -0.47, 27.06], [-15.63, -3.1, 26.23], [-15.24, -0.63, 25.66], [-18.49, 0.57, 24.84], [-16.95, -1.26, 23.75], [-15.04, -3.89, 22.92], [-17.6, -3.34, 22.36], [-17.93, -0.27, 21.56], [-16.36, -2.04, 20.42], [-16.59, 0.99, 19.75], [-16.84, -4.3, 19.11], [-3.42, 4.41, 31.62], [-21.09, -1.47, 30.27], [-19.09, -4.29, 29.47], [-18.71, -1.8, 29.03], [-2.19, 5.18, 28.11], [-20.45, -2.39, 27.06], [-18.57, -5.02, 26.23], [-18.18, -2.55, 25.66], [-21.42, -1.35, 24.84], [-19.88, -3.16, 23.75], [-20.19, -0.04, 22.94], [-0.71, 0.54, 22.33], [-20.86, -2.14, 21.57], [-19.25, -3.86, 20.39], [-19.65, -0.94, 19.66], [-2.34, 5.54, 19.18], [-6.35, 2.49, 31.62], [-4.21, 2.36, 30.27], [-2.2, -0.45, 29.47], [-1.82, 2.04, 29.03], [-5.12, 3.26, 28.11], [-3.56, 1.45, 27.06], [-3.88, 4.57, 26.23], [-1.29, 1.29, 25.66], [-4.54, 2.49, 24.84], [-3.0, 0.68, 23.74], [-3.31, 3.82, 22.93], [-5.86, 4.37, 22.36], [-3.98, 1.73, 21.55], [-2.44, -0.03, 20.44], [-2.76, 3.08, 19.7], [-5.32, 3.59, 19.16]], "relaxed_positions_A": [[-13.21, 0.03, 6.78], [-11.0, -1.09, 7.01], [-13.21, -3.45, 8.08], [-13.22, -0.07, 9.35], [-11.02, -1.41, 9.7], [-13.21, 2.07, 10.77], [-15.42, 0.73, 11.26], [-13.22, -1.68, 12.31], [-13.27, 1.65, 13.36], [-15.46, 0.31, 13.84], [-11.05, -1.88, 14.71], [-13.29, -3.22, 15.23], [-17.91, 0.31, 16.33], [-11.11, -2.39, 17.12], [-15.3, 1.74, 17.62], [-8.8, 0.03, 6.78], [-6.6, -1.09, 7.01], [-11.0, 2.31, 8.08], [-8.82, -0.07, 9.35], [-6.61, -1.41, 9.7], [-8.8, 2.07, 10.77], [-11.01, 0.73, 11.26], [-8.81, -1.68, 12.31], [-8.77, 1.72, 13.38], [-11.01, 0.44, 13.81], [-6.71, -1.86, 15.22], [-11.1, 2.59, 15.43], [-13.06, 0.0, 16.42], [-6.73, -1.4, 18.06], [-11.1, 2.72, 18.09], [-4.4, 0.03, 6.78], [-4.39, 4.67, 7.01], [-6.6, 2.31, 8.08], [-4.41, -0.07, 9.35], [-4.41, 4.35, 9.7], [-4.4, 2.07, 10.77], [-6.61, 0.73, 11.26], [-6.61, 4.07, 12.31], [-4.37, 1.51, 13.37], [-6.61, 0.24, 13.83], [-4.34, 3.64, 14.78], [-6.73, 2.51, 15.06], [-9.02, 0.27, 16.39], [-3.86, 3.04, 17.21], [-6.26, 1.77, 17.31], [-19.81, -5.73, 6.78], [-19.81, -1.09, 7.01], [-2.19, 2.31, 8.08], [-2.21, 5.69, 9.35], [-19.83, -1.41, 9.7], [-19.82, -3.69, 10.77], [-2.2, 0.73, 11.26], [-2.2, 4.07, 12.31], [-19.86, -4.09, 13.32], [-2.16, 0.19, 13.77], [-19.88, -1.99, 14.85], [-2.13, 2.22, 15.34], [-4.13, -0.4, 16.5], [-20.32, -2.45, 17.59], [-1.97, 1.25, 18.04], [-17.61, 0.03, 6.78], [-15.41, -1.09, 7.01], [-17.61, -3.45, 8.08], [-17.63, -0.07, 9.35], [-15.43, -1.41, 9.7], [-15.41, -3.69, 10.77], [-17.62, -5.03, 11.26], [-17.62, -1.68, 12.31], [-15.43, -4.01, 13.38], [-19.86, 0.42, 13.83], [-15.51, -1.85, 15.2], [-17.74, -3.11, 15.55], [-19.7, -5.75, 16.19], [-15.7, -0.92, 17.98], [-17.87, -2.39, 18.15], [-9.24, 0.55, 31.69], [-7.09, 0.42, 30.35], [-7.29, 3.37, 29.54], [-4.7, 0.1, 29.1], [-8.0, 1.31, 28.18], [-6.45, -0.49, 27.13], [-6.77, 2.63, 26.3], [-4.17, -0.65, 25.73], [-7.42, 0.55, 24.91], [-5.88, -1.25, 23.81], [-6.21, 1.87, 23.0], [-8.76, 2.42, 22.42], [-6.91, -0.23, 21.62], [-7.55, 3.77, 20.5], [-5.68, 1.02, 19.78], [-8.17, 1.65, 19.08], [-12.17, -1.37, 31.69], [-10.02, -1.5, 30.35], [-10.22, 1.45, 29.54], [-7.64, -1.82, 29.1], [-10.94, -0.61, 28.18], [-9.38, -2.41, 27.13], [-9.7, 0.71, 26.3], [-9.31, 3.19, 25.73], [-10.36, -1.37, 24.91], [-11.02, 2.58, 23.82], [-9.14, -0.07, 23.01], [-11.68, 0.48, 22.42], [-9.82, -2.18, 21.63], [-10.45, 1.83, 20.52], [-8.68, -0.82, 19.82], [-11.15, -0.24, 18.99], [-15.11, -3.29, 31.69], [-12.96, -3.42, 30.35], [-13.16, -0.47, 29.54], [-12.78, 2.02, 29.1], [-13.88, -2.53, 28.18], [-14.52, 1.43, 27.13], [-12.64, -1.21, 26.3], [-12.25, 1.27, 25.73], [-13.29, -3.29, 24.91], [-13.95, 0.66, 23.81], [-12.07, -1.98, 23.01], [-14.61, -1.44, 22.42], [-14.9, 1.69, 21.61], [-13.34, -0.09, 20.5], [-11.45, -2.83, 19.71], [-14.02, -2.21, 19.19], [-18.05, -5.21, 31.69], [-18.1, 0.42, 30.35], [-16.1, -2.39, 29.54], [-15.71, 0.1, 29.1], [-16.81, -4.45, 28.18], [-17.46, -0.49, 27.13], [-15.58, -3.13, 26.3], [-15.19, -0.65, 25.73], [-18.43, 0.55, 24.91], [-16.88, -1.27, 23.82], [-14.99, -3.92, 22.99], [-17.55, -3.37, 22.44], [-17.88, -0.29, 21.61], [-16.3, -2.07, 20.51], [-16.58, 1.02, 19.82], [-16.84, -4.31, 19.17], [-3.36, 4.39, 31.69], [-21.04, -1.5, 30.35], [-19.04, -4.31, 29.54], [-18.65, -1.82, 29.1], [-2.13, 5.15, 28.18], [-20.4, -2.41, 27.13], [-18.51, -5.05, 26.3], [-18.12, -2.57, 25.73], [-21.37, -1.37, 24.91], [-19.82, -3.17, 23.81], [-20.14, -0.08, 23.0], [-0.67, 0.51, 22.41], [-20.83, -2.17, 21.62], [-19.21, -3.89, 20.49], [-19.6, -0.95, 19.74], [-2.3, 5.54, 19.18], [-6.3, 2.47, 31.69], [-4.15, 2.34, 30.35], [-2.15, -0.47, 29.54], [-1.76, 2.02, 29.1], [-5.07, 3.23, 28.18], [-3.51, 1.43, 27.13], [-3.83, 4.55, 26.3], [-1.24, 1.27, 25.73], [-4.48, 2.47, 24.91], [-2.94, 0.68, 23.79], [-3.27, 3.79, 23.0], [-5.83, 4.35, 22.41], [-3.95, 1.72, 21.59], [-2.38, -0.03, 20.51], [-2.73, 3.08, 19.75], [-5.3, 3.62, 19.17]], "largest_force_eV_per_A": 0.026}, "notes_on_the_results": {"warnings": ["The joined cell has rearranged, moving an atom of Ga in SrGa₄ by 1.7 Å, and another search could end elsewhere."]}, "run_times": ["structure search with the learned potential PET-MAD and D3 (171 atoms): 679 s on 16 vCPUs (AMD EPYC).", "r²SCAN+rVV10 relaxation of a slab in our DFT code, 7 runs (75 to 171 atoms): 114 to 2,052 s each on 16 vCPUs (AMD EPYC, Intel Xeon).", "r²SCAN+rVV10 single point of a slab in our DFT code, 3 runs (171 atoms): 240 to 313 s each on 60 vCPUs (AMD EPYC, Intel Xeon).", "r²SCAN+rVV10 single point of a slab in our DFT code, 4 runs (75 to 96 atoms): 47 to 107 s each on 16 vCPUs (Intel Xeon)."]}